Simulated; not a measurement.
{"formula": "C12H6CdF2N2O4", "space_group": "C2/c", "property": "band gap", "method": {"name": "HSE06, without phonons or spin–orbit coupling, but for the values that name the coupling", "program": "dft", "known_error": "In our tests on crystals other than halides to which it gave 4 to 6 eV, HSE06 missed 14 measured band gaps by 0.4 eV on average, nearly always too narrow, and 28 edges of absorption by as much, either way."}, "notes": ["HSE06's band edges were sought on its k-mesh, at points where the ground state's bands lie at or near their edges, and where its own levels pointed to a narrower gap. So a place that symmetry doesn't fix is usually taken from those bands, and is only rough.", "Coordinates of k are in the reciprocal axes of the conventional cell."], "caution": "The crystal's structure or ground state is in some doubt; see the notes after the results.", "structure": {"cell": {"a": 15.436, "b": 8.764, "c": 8.989, "beta": 114.13}, "sites": [["Cd", "4e", 0, 0.118, 0.25], ["C", "8f", 0.0718, 0.3129, 0.0118], ["C", "8f", 0.1343, 0.3864, 0.9611], ["C", "8f", 0.1412, 0.1213, 0.6558], ["C", "8f", 0.1915, 0.2829, 0.2677], ["C", "8f", 0.2278, 0.4103, 0.0649], ["C", "8f", 0.2428, 0.1427, 0.7759], ["O", "8f", 0.0831, 0.0817, 0.713], ["O", "8f", 0.1228, 0.1486, 0.508], ["N", "8f", 0.1009, 0.2614, 0.1644], ["H", "8f", -0.0008, 0.292, 0.9282], ["H", "8f", 0.2109, 0.2384, 0.3889], ["H", "8f", 0.2226, 0.0333, 0.9744], ["F", "8f", 0.1028, 0.4316, 0.8051]], "relaxed_in": "r²SCAN+rVV10", "starting_structure": "a measured one from the Crystallography Open Database"}, "values": {"band_gap_eV": 4.65, "gap_type": "indirect", "valence_top_at": "near k = (1.04, 0, −0.42)", "conduction_bottom_at": "zone-boundary point k = (1, 0, 0)", "least_direct_gap_eV": 4.71, "least_direct_gap_at": "near k = (1, 0.02, −0.12)", "band_gap_with_spin_orbit_eV": 4.65}, "ground_state": {"method": "r²SCAN+rVV10", "program": "dft", "energy_above_hull_meV_per_atom": 282, "band_gap_eV": 3.44, "magnetic_order": "none"}, "notes_on_the_results": {"notes": ["Spin–orbit coupling doesn't change the gap in r²SCAN on this structure, and so is taken not to change HSE06's.", "The remaining notes are on the crystal's structure and ground state.", "Its volume ends 6% smaller and its cell's b ends 7% shorter than in the measured structure from which it began."]}, "run_times": {"this_property": ["HSE06 single point with band energies (54 atoms, 12 k-points, bands at 6 k-points): 40 s on 16 vCPUs (AMD EPYC).", "r²SCAN single point, 2 runs (54 atoms): 10 s (3×3×3 k-mesh) and 18 s (72 k-points) on 16 vCPUs (AMD EPYC).", "r²SCAN single point with band energies, 4 runs (54 atoms, 3×3×3 k-mesh): from 9 s (bands at 15 k-points) to 22 s (bands at 60 k-points) on 16 vCPUs (AMD EPYC), summing to 67 s.", "r²SCAN+SOC single point with band energies (54 atoms, 3×3×3 k-mesh, with a search for the band edges over many further k-points): 29 s on 16 vCPUs (AMD EPYC).", "Together these used 44 vCPU-minutes.", "Of these, the runs added for a study of the band edges with spin–orbit coupling (methods run: r²SCAN, r²SCAN+SOC) used 33 vCPU-minutes.", "A calculation may also rest on runs that weren't added for it."]}}